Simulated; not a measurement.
{"formula": "BaAg2SiTe2Se2", "space_group": "C2", "property": "orbital make-up of the electronic states", "method": {"name": "r²SCAN+rVV10, with Löwdin's projections of the states", "program": "our DFT code", "known_error": "In our tests on 61 crystals, our DFT code and VASP agreed within 0.05 eV on a centre and 1 point on a share nine times in ten, but another choice of orbitals often changes a share by 10 to 60% of itself, and typically moves a centre by 0.1 eV, or by 0.3 for an early metal's d and 0.7 for a metal's p."}, "notes": ["Our DFT code projects the states on free atoms' orbitals, made orthogonal by Löwdin's method, and our own script averages over energy, so counts and shares are approximate.", "A shell's centre is the mean energy of the middle 80% of its filled states, over all its element's atoms, and its marks are the means around their 10% and 90% points. Its count includes its share of the bonds, so a formally empty shell has one too.", "The shares of the highest filled and the lowest empty state are means over any states that are degenerate with them. Those within 0.3 eV can differ, since a flatter band nearby can outweigh that state.", "The rest of the states lies in shells that aren't named, such as most elements' outer s, or in no orbital, as between the atoms. Most metals' empty p shells aren't projected on, so their neighbours' counts and shares take in part of that weight.", "The empty d shell of Ba is projected on for the shares, and not for the counts.", "The d shell of Ba is wide enough to take in part of the neighbours' states, so its weight in the filled states can be too high.", "These states are calculated without spin–orbit coupling, which would split Ba 5p, Se 4p and Te 5p.", "The remaining notes are on the crystal's structure and ground state.", "r²SCAN+rVV10 puts Cu's and Ag's filled d levels too high, so such a compound's gap is typically 0.6 to 1.1 eV too narrow, and can close."], "caution": "The crystal's structure or ground state is in some doubt; see the notes after the results.", "values": {"filled_shells": {"Ag 4d": {"electrons_per_atom": 9.9, "centre_eV": -4.66, "lower_mark_eV": -5.5, "upper_mark_eV": -3.3}, "Ba 5p": {"electrons_per_atom": 6.0, "centre_eV": -14.2, "lower_mark_eV": -14.6, "upper_mark_eV": -13.5}, "Si 3p": {"electrons_per_atom": 2.4, "centre_eV": null, "lower_mark_eV": null, "upper_mark_eV": -3.4}, "Te 5s": {"electrons_per_atom": 1.8, "centre_eV": -11.82, "lower_mark_eV": -12.8, "upper_mark_eV": -7.3}, "Te 5p": {"electrons_per_atom": 4.7, "centre_eV": -3.3, "lower_mark_eV": -6.0, "upper_mark_eV": -1.5}, "Se 4p": {"electrons_per_atom": 4.8, "centre_eV": -3.78, "lower_mark_eV": -6.5, "upper_mark_eV": -1.9}}, "shares_within_0.3_eV_of_the_valence_band_top_percent": {"Te 5p": 51, "Se 4p": 23, "Ag 4d": 19, "Si 3p": 1, "Ba 5d": 1, "the rest": 5}, "shares_within_0.3_eV_of_the_conduction_band_bottom_percent": {"Ba 5d": 26, "Te 5p": 19, "Se 4p": 13, "Si 3p": 2, "Ag 4d": 2, "the rest": 38}, "shares_of_the_highest_filled_state_percent": {"Te 5p": 53, "Se 4p": 25, "Ag 4d": 19, "the rest": 3}, "shares_of_the_lowest_empty_state_percent": {"Ba 5d": 29, "Te 5p": 17, "Se 4p": 13, "Ag 4d": 2, "Si 3p": 1, "the rest": 38}}, "structure": {"cell": {"a": 11.036, "b": 7.251, "c": 7.378, "beta": 129.51}, "sites": [["Ag", "4c", 0.3192, 0, 0.3288], ["Ba", "2a", 0, 0.5458, 0], ["Si", "2b", 0, 0.9885, 0.5], ["Te", "4c", 0.1451, 0.1965, 0.8532], ["Se", "4c", 0.1677, 0.8161, 0.4886]], "relaxed_in": "r²SCAN+rVV10", "starting_structure": "a calculated one from the Open Quantum Materials Database"}, "ground_state": {"method": "r²SCAN+rVV10", "program": "our DFT code", "energy_above_hull_meV_per_atom": 47, "magnetic_order": "none"}, "notes_on_the_results": {"notes": ["Part of Si 3p lies far down, among the s bands, which pull its lower mark down to −13.5 eV, and can pull its centre too, which comes out at −6.64 eV, so neither is given as a value.", "Energies are from the valence-band top, and states are counted down to −12 eV, or −17 for Ba 5p, Si 3p, Te 5s, Te 5p and Se 4p. A shell may have gaps between its marks, so its centre is a mean and needn't be a level. Weight in a distant band can pull a mark far out, and the centre too.", "The highest energy at which Ba 5p holds most of the states is −13.58 eV, and the next band begins 1.05 eV above that.", "The remaining notes are on the crystal's structure and ground state.", "The crystal's relaxation moved far from the starting structure."]}, "run_times": {"this_property": ["Our DFT code, r²SCAN+rVV10 single point with density of states, 2 runs (8 atoms, 6×6×6 k-mesh, 11×11×11 k-mesh for the density of states): 60 to 66 s each on 16 vCPUs (AMD EPYC).", "Of these, the runs added for the analysis of the shells (methods run: r²SCAN+rVV10) used 18 vCPU-minutes.", "Of these, the runs added for the analysis of the band edges (methods run: r²SCAN+rVV10) used 16 vCPU-minutes.", "A calculation may also rest on runs that weren't added for it."]}}